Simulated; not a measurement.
{"formula": "Mg2Co5B4", "space_group": "Fmmm", "property": "orbital make-up of the electronic states", "method": {"name": "r²SCAN, with Löwdin's projections of the states", "program": "our DFT code", "known_error": "In our tests on 61 crystals, our DFT code and VASP agreed within 0.05 eV on a centre and 1 point on a share nine times in ten, but another choice of orbitals often changes a share by 10 to 60% of itself, and typically moves a centre by 0.1 eV, or by 0.3 for an early metal's d and 0.7 for a metal's p."}, "notes": ["Our DFT code projects the states on free atoms' orbitals, made orthogonal by Löwdin's method, and our own script averages over energy, so counts and shares are approximate.", "A shell's centre is the mean energy of the middle 80% of its filled states, over all its element's atoms, and its marks are the means around their 10% and 90% points. Its count includes its share of the bonds, so a formally empty shell has one too.", "Energies are from the Fermi level, and states are counted down to −12 eV, or −17 for B 2p. A shell may have gaps between its marks, so its centre is a mean and needn't be a level. Weight in a distant band can pull a mark far out, and the centre too.", "Densities of states are of both spins, and are converged to about 5%, except beside narrow peaks and in dips. Those at the Fermi level are averaged over about 0.1 eV, so beside a steep edge they take in its tail.", "The rest of the states lies in shells that aren't named, such as most elements' outer s, or in no orbital, as between the atoms. Most metals' empty p shells aren't projected on, so their neighbours' counts and shares take in part of that weight.", "The remaining notes are on the crystal's structure and ground state.", "r²SCAN puts the magnetic metals Cr, Fe and Co too low in energy beside many of their compounds, so one that has been made can seem unstable, most of all where that element is among its competing phases.", "r²SCAN can give a metal moments that are too large, or that the real one lacks, and can choose the wrong order."], "caution": "The crystal's structure or ground state is in some doubt; see the notes after the results.", "values": {"filled_shells": {"Co 3d": {"electrons_per_atom": 7.9, "centre_eV": -2.32, "lower_mark_eV": -4.8, "upper_mark_eV": -0.7}, "B 2p": {"electrons_per_atom": 2.8, "centre_eV": -4.13, "lower_mark_eV": -6.9, "upper_mark_eV": -1.7}}, "states_at_the_fermi_level_per_eV_per_atom": 0.23, "mean_states_per_eV_per_atom_in_ranges_from_the_fermi_level": {"−1.5 to 0 eV": 0.91, "−0.3 to 0 eV": 0.27, "0 to 0.3 eV": 0.27, "0 to 1.5 eV": 0.35}, "shares_at_the_fermi_level_percent": {"Co 3d": 77, "B 2p": 13, "the rest": 10}, "states_at_the_fermi_level_per_eV_per_atom_of_its_element": {"Co 3d": 0.39, "B 2p": 0.082}}, "structure": {"cell": {"a": 4.847, "b": 8.772, "c": 10.521}, "sites": [["Mg", "8i", 0, 0, 0.3609], ["Co", "4a", 0, 0, 0], ["Co", "8e", 0.25, 0.25, 0], ["Co", "8f", 0.25, 0.25, 0.25], ["B", "16m", 0, 0.146, 0.1371]], "relaxed_in": "r²SCAN", "starting_structure": "a calculated one from the Alexandria database"}, "ground_state": {"method": "r²SCAN", "program": "our DFT code", "energy_above_hull_meV_per_atom": 33, "magnetic_order": "ferromagnetic", "kind_of_order_is_decided_in_this_method": false}, "notes_on_the_results": {"notes": ["Within 1.5 eV of the Fermi level the density of states, per eV and atom and averaged over about 0.1 eV, is highest (1.39) at −1.05 eV. Within 1.5 eV of the Fermi level it is lowest (0.23) at −0.05 eV.", "The remaining notes are on the crystal's structure and ground state.", "The magnetic order is undecided, since the lowest states are too close to rank with confidence."]}, "run_times": {"this_property": ["Our DFT code, r²SCAN single point with density of states (11 atoms, 9×9×9 k-mesh, 17×17×17 k-mesh for the density of states, spin-polarised): 85 s on 16 vCPUs (AMD EPYC)."]}}